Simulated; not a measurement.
{"material": "amorphous B₆₅La₂₃Si₁₂ oxynitride with 10% N", "family": "silicate glasses and oxynitrides", "design": {"base": "B", "second": "Si", "second_percent": 12, "third": "La", "third_percent": 23, "fourth": null, "fourth_percent": 0, "nitrogen": 10}, "nominal_atomic_percent": {"B": 26.15, "La": 9.25, "N": 5.98, "O": 53.79, "Si": 4.83}, "method": "One cell of this glass, which learned potentials quenched from the melt and DFT then relaxed. One cell's values scatter about the glass's. Springs kept the hot anions from pairing. So fast a quench leaves more disorder than a real glass has, and the composition may really crystallise or unmix. VASP then calculated the cells in r²SCAN+rVV10 at one k-point, without spin. A cell counts as relaxed if no force is over 0.15 eV/Å. A learned potential proposes how the ions follow a strain or a field, and directions in which it slides are pinned. That can leave one cell's modulus a fifth too high. The moduli are Voigt's averages, an upper bound. Neighbours are counted within 1.32 times the cation's usual distance to its three nearest anions, and their means are over the cations. The mean bond length averages each kind of bond's median. The formation energy is from the elements' crystals and molecules, whose runs had their own cutoff and k-meshes, with no correction. The electrons' responses are plain r²SCAN's. The spectrum is of independent electrons on a finer mesh, with the empty bands raised by HSE06's shift. Tauc's line is fitted where α is 30,000 to 200,000 per cm, and no gap is given where it ends well below the cells' lowest transitions. The index is at 633 nm, from ε∞ in a finite field, with that spectrum's dispersion.", "check_against_measurements": {"summary": "Against measurements on dense films and bulk glasses of oxides and oxynitrides, this method's mean error, and its root-mean-square error in a change, were: density 1% low and 5% (45 cases); Young's modulus 18% low and 21% (29 cases); index 1% high and 3% (34 cases); dielectric constant κ 3% low and 37% (76 cases); Tauc gap 13% low and 23% (31 cases, and 1 with no value). Over amorphous materials of all sorts, they were 1% high and 2% for 50 bond lengths, and 1% high and 13% for 53 coordination numbers. No formation energy or thermal conductivity was compared.", "properties": {"density": {"bar": "met", "least_change_taken_as_resolved": "12%"}, "Young's modulus": {"bar": "missed, with an error in a change of 21% (23% among films), against a bar of 11% and 64% for predicting no change", "least_change_taken_as_resolved": "26%"}, "refractive index": {"bar": "missed, with an error in a change of 4.1% among films, against a bar of 3.5% and 19% for predicting no change", "least_change_taken_as_resolved": "7%"}, "dielectric constant κ": {"bar": "missed, with an error in a change of 37% (45% among films), against a bar of 15% and 90% for predicting no change", "least_change_taken_as_resolved": "57%"}, "Tauc gap": {"bar": "missed, with an error in a change of 23%, against a bar of 9% and 39% for predicting no change", "least_change_taken_as_resolved": "26%"}, "mean bond length": {"bar": "missed, with an error in a change of 2.7% among films, against a bar of 2% and 22% for predicting no change", "least_change_taken_as_resolved": "4%"}, "mean coordination number": {"bar": "missed, with an error in a change of 13% (15% among films), against a bar of 10% and 69% for predicting no change", "least_change_taken_as_resolved": "17%"}}}, "atoms_in_the_cell": {"B": 27, "La": 9, "N": 6, "O": 55, "Si": 5}, "density_g_per_cm3": 3.519, "youngs_modulus_gpa": 59.202, "mean_coordination": 4.098, "mean_bond_length_angstrom": 1.873, "formation_energy_ev_per_atom": -2.714, "bulk_modulus_gpa": 54.339, "shear_modulus_gpa": 22.452, "failures": [], "structure_from_the_learned_potential": {"cubic_cell_side_angstrom": 10.781, "positions_angstrom": {"B": [[8.569, 7.432, 9.803], [10.539, 5.494, 2.432], [6.029, 10.595, 3.334], [1.652, 9.737, 7.776], [3.036, 2.92, 10.632], [5.977, 7.566, 5.076], [9.31, 0.691, 0.806], [10.383, 3.761, 8.217], [0.688, 5.888, 7.183], [6.263, 5.112, 7.157], [5.405, 5.984, 1.512], [7.6, 0.72, 5.289], [4.032, 1.724, 4.768], [7.922, 5.149, 9.045], [6.366, 7.086, 8.795], [5.527, 1.018, 6.755], [4.27, 10.652, 1.727], [9.982, 3.75, 6.366], [4.516, 6.109, 3.794], [1.042, 1.487, 4.518], [4.051, 4.829, 5.929], [6.917, 2.356, 3.367], [3.362, 6.738, 0.349], [6.712, 2.971, 5.756], [3.735, 8.23, 4.699], [1.96, 10.173, 5.271], [2.19, 9.127, 1.543]], "La": [[8.287, 3.974, 0.841], [7.959, 8.076, 2.005], [0.435, 7.61, 4.208], [3.536, 5.588, 8.644], [4.529, 9.455, 9.634], [2.542, 1.833, 7.506], [0.438, 6.751, 10.475], [2.52, 4.067, 2.586], [7.847, 1.48, 8.563]], "N": [[3.21, 9.895, 1.225], [9.84, 1.792, 0.25], [6.832, 5.777, 8.297], [10.519, 4.784, 7.212], [6.83, 1.614, 6.257], [4.362, 1.13, 5.908]], "O": [[2.618, 9.022, 4.931], [7.22, 7.703, 5.639], [4.691, 0.065, 3.008], [6.792, 3.941, 6.731], [4.591, 5.443, 2.497], [3.24, 3.274, 9.366], [2.859, 7.639, 10.239], [6.611, 2.348, 10.491], [9.258, 7.973, 0.14], [8.609, 5.921, 9.974], [0.843, 5.455, 3.291], [3.278, 4.108, 6.746], [1.794, 2.668, 0.44], [1.355, 6.098, 8.392], [8.374, 2.627, 2.986], [2.623, 5.619, 0.582], [0.626, 9.074, 8.361], [4.09, 2.879, 0.765], [0.154, 3.662, 9.439], [5.104, 7.496, 8.526], [9.807, 2.739, 7.381], [6.605, 3.264, 4.449], [9.635, 3.693, 5.074], [4.73, 6.842, 0.621], [8.191, 3.849, 9.133], [1.562, 0.21, 4.26], [5.812, 6.552, 4.187], [10.553, 4.775, 1.264], [5.497, 0.565, 8.037], [7.16, 7.843, 9.633], [1.075, 1.22, 9.162], [1.424, 10.343, 6.517], [5.092, 0.476, 0.731], [7.477, 10.188, 5.697], [1.208, 8.362, 1.771], [3.568, 2.34, 3.777], [1.319, 2.2, 5.589], [0.168, 1.983, 3.523], [9.566, 6.396, 2.711], [8.675, 10.53, 1.314], [3.856, 5.069, 4.624], [6.493, 9.385, 3.182], [6.798, 0.91, 3.844], [5.076, 5.569, 6.61], [8.992, 10.319, 8.473], [9.377, 7.619, 8.619], [6.714, 5.788, 1.394], [6.155, 2.603, 2.207], [0.987, 6.609, 6.108], [3.54, 7.242, 3.787], [9.093, 8.71, 3.965], [2.852, 9.976, 8.303], [8.938, 1.144, 5.044], [4.892, 8.385, 5.409], [9.634, 8.767, 6.367]], "Si": [[5.531, 2.069, 0.825], [9.793, 9.048, 7.977], [8.334, 8.875, 5.373], [0.488, 2.215, 10.237], [9.484, 2.347, 4.142]]}}, "structure_relaxed_by_dft": {"cubic_cell_side_angstrom": 10.768, "positions_angstrom": {"B": [[8.527, 7.465, 9.774], [10.618, 5.53, 2.357], [6.01, 10.586, 3.27], [1.639, 9.757, 7.847], [3.02, 2.875, 10.61], [6.057, 7.5, 5.148], [9.233, 0.765, 0.822], [10.006, 3.797, 8.313], [0.5, 5.857, 7.174], [6.25, 5.003, 7.194], [5.408, 6.076, 1.573], [7.541, 0.681, 5.269], [3.98, 1.753, 4.885], [8.048, 5.19, 8.968], [6.33, 6.977, 8.816], [5.472, 0.988, 6.805], [4.328, 10.715, 1.583], [9.956, 3.708, 6.335], [4.531, 6.086, 3.864], [1.024, 1.326, 4.385], [3.951, 4.784, 5.968], [6.92, 2.342, 3.335], [3.398, 6.77, 0.356], [6.69, 2.919, 5.733], [3.81, 8.208, 4.838], [1.982, 10.119, 5.369], [2.251, 9.241, 1.45]], "La": [[8.316, 4.048, 0.945], [7.991, 8.122, 2.018], [0.518, 7.628, 4.195], [3.367, 5.532, 8.677], [4.591, 9.435, 9.554], [2.187, 1.952, 7.485], [0.452, 6.892, 10.454], [2.594, 4.035, 2.574], [7.865, 1.483, 8.495]], "N": [[3.259, 9.998, 1.052], [9.751, 1.876, 0.263], [6.867, 5.693, 8.308], [10.303, 4.786, 7.21], [6.753, 1.56, 6.222], [4.244, 1.19, 6.067]], "O": [[2.714, 8.983, 5.176], [7.328, 7.636, 5.651], [4.706, 0.115, 2.875], [6.822, 3.874, 6.724], [4.598, 5.473, 2.533], [3.242, 3.192, 9.334], [2.856, 7.646, 10.225], [6.626, 2.604, 10.389], [9.222, 8.047, 0.096], [8.616, 5.941, 9.974], [0.966, 5.537, 3.174], [3.044, 4.167, 6.734], [1.778, 2.666, 0.446], [1.188, 6.115, 8.381], [8.38, 2.597, 2.964], [2.733, 5.578, 0.502], [0.612, 9.071, 8.427], [4.083, 2.851, 0.759], [0.2, 3.588, 9.328], [5.046, 7.32, 8.584], [9.784, 2.654, 7.29], [6.614, 3.238, 4.429], [9.731, 3.621, 4.998], [4.721, 6.989, 0.746], [8.582, 3.919, 8.915], [1.561, 0.032, 4.258], [5.839, 6.471, 4.289], [10.584, 4.759, 1.222], [5.581, 0.464, 8.063], [7.104, 7.811, 9.609], [1.008, 1.107, 9.259], [1.379, 10.36, 6.577], [5.222, 0.533, 0.608], [7.424, 10.124, 5.649], [1.284, 8.468, 1.736], [3.613, 2.325, 3.827], [1.335, 2.133, 5.381], [0.107, 1.748, 3.406], [9.632, 6.431, 2.619], [8.584, 10.583, 1.308], [3.849, 5.032, 4.65], [6.447, 9.352, 3.148], [6.779, 0.896, 3.804], [5.013, 5.394, 6.721], [8.956, 10.315, 8.513], [9.316, 7.625, 8.574], [6.72, 5.875, 1.433], [6.193, 2.622, 2.148], [0.834, 6.551, 6.074], [3.586, 7.255, 3.893], [9.144, 8.717, 3.968], [2.85, 9.978, 8.339], [8.889, 1.105, 5.041], [4.993, 8.331, 5.519], [9.669, 8.85, 6.374]], "Si": [[5.58, 2.146, 0.737], [9.781, 9.065, 7.99], [8.375, 8.866, 5.376], [0.443, 2.225, 10.239], [9.493, 2.263, 4.114]]}}, "run_times": ["melt and quench on the learned potential PET-MAD-S 1.6 (with VASP's single points, to correct its pressure), 6 runs (97 to 102 atoms): 3,754 to 4,900 s each on 4 vCPUs (AMD EPYC, Intel Xeon).", "r²SCAN+rVV10 relaxation in VASP, 6 runs (97 to 102 atoms): 274 to 874 s each on 16 vCPUs (AMD EPYC, Intel Xeon).", "r²SCAN response to a field in VASP, 4 runs (97 to 102 atoms): 1,071 to 2,603 s each on 16 vCPUs (AMD EPYC, Intel Xeon).", "r²SCAN+rVV10 force constants in VASP, 4 runs (97 to 102 atoms): 564 to 911 s each on 16 vCPUs (AMD EPYC, Intel Xeon).", "r²SCAN+rVV10 elastic constants in VASP, 6 runs (97 to 102 atoms): 935 to 1,366 s each on 16 vCPUs (AMD EPYC, Intel Xeon).", "HSE06 levels in VASP, 4 runs (97 to 102 atoms): 123 to 292 s each on 16 vCPUs (AMD EPYC, Intel Xeon).", "r²SCAN optical spectrum in VASP, 4 runs (97 to 102 atoms): 552 to 635 s each on 16 vCPUs (AMD EPYC, Intel Xeon).", "r²SCAN response to a field in VASP (again, by damped steps, as the Born charges had missed their sum rule) (102 atoms): 1,475 s on 16 vCPUs (Intel Xeon)."]}